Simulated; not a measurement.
{"formula": "Ba5Zn2Sn", "space_group": "I4/mcm", "property": "electric field gradients and quadrupole couplings", "method": {"name": "r²SCAN", "program": "dft", "known_error": "In our tests on 74 crystals, none a known magnet or with a U, 83 quadrupole couplings lay typically 10% from the measured ones, but small ones can be far off, and in four salts with nearly degenerate d orbitals Fe's Mössbauer splittings were mostly 1.6 to 3 times too large."}, "notes": ["Spin–orbit coupling is left out, which can move the gradients at and beside Sn. In our tests it moved some heavy elements' by next to nothing, and Bi's in Bi₂Se₃ by over half.", "The gradients are those of the magnetic state, whose order, uneven filling of the orbitals or slight distortion can give a site a gradient or an asymmetry that the structure's symmetry forbids.", "The remaining notes are on the crystal's structure and ground state.", "r²SCAN can give a metal moments that are too large, or that the real one lacks, and can choose the wrong order."], "caution": "Some of these results are doubtful; see the notes after them.", "structure": {"cell": {"a": 8.854, "c": 17.006}, "sites": [["Ba", "4c", 0, 0, 0], ["Ba", "16l", 0.1804, 0.6804, 0.146], ["Zn", "8h", 0.3986, 0.8986, 0], ["Sn", "4a", 0, 0, 0.25]], "relaxed_in": "r²SCAN", "starting_structure": "a calculated one from the Alexandria database"}, "values": {"sites": null}, "ground_state": {"method": "r²SCAN", "program": "dft", "energy_above_hull_meV_per_atom": 35, "magnetic_order": "ferromagnetic"}, "notes_on_the_results": {"notes": ["The gradients are for atoms at rest. Vzz is the tensor's principal value of largest size, in 10²¹ V/m², and η its asymmetry. C_Q is the size of eQVzz/h, for ⁶⁷Zn, which has spin 5/2 and Q = +122 mb (Stone, IAEA, INDC(NDS)-0833, 2021). A site's number counts its element's sites in the structure's order. None is given as a value, since a gradient at Zn didn't settle.", "The gradient at Zn didn't settle, since its Vzz of about −2.06 changes by 0.67 on a coarser mesh of k-points.", "Vzz at other sites: Ba1 +3.39, Ba2 +3.02 to +4.18, Sn +5.15. Vzz at Ba2 is unsure, since it changes much with the k-points.", "At another element's site that isn't called unsure, a coarser mesh of k-points may change the gradient by up to a quarter, or by 0.04 × 10²¹ V/m² where it is small.", "The remaining notes are on the crystal's structure and ground state.", "A distortion to a lower symmetry strains the crystal by up to 0.3% and shifts atoms by up to 0.03 Å, which is averaged out in the structure that is given."]}, "run_times": {"this_property": ["r²SCAN single point with electric field gradients, 2 runs (16 atoms, spin-polarised): 3.9 min (128 k-points) and 8.3 min (300 k-points) on 16 vCPUs (AMD EPYC)."]}}